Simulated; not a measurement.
{"formula": "PdAg4Sn", "space_group": "C2/m", "property": "optical response and colour of a metal", "method": {"name": "r²SCAN", "program": "dft", "known_error": "In our tests on 21 metals, its reflectance near 633 nm missed the measured one by 4 percentage points in the median, but by 19 to 28 in copper, TiN and AuAl₂, and in an earlier test by 38 in VN."}, "notes": ["The spectrum is that of independent particles, without local fields or spin–orbit coupling. The free electrons' damping isn't calculated, but taken as 0.1 eV. The transitions between bands are smeared by 0.1 eV, and their lifetimes, which would smooth peaks and dips, are left out.", "A reflectance is a flat surface's at normal incidence, and the colour is that of its mirror reflection in daylight. They and ε are means over polarisations. The film is free-standing and has that mean ε, and the sunlight is AM1.5G. The sphere is far smaller than the wavelength, and a value for a range is a mean over photon energy.", "r²SCAN puts the filled d bands of Ag too high, so any transitions from them begin too low, in a true metal by some tenths of an eV.", "The lowest plasmon is taken as the first energy at which ε₁ rises through zero with an ε₂ under 2, or under 5 if that zero is sharp."], "structure": {"cell": {"a": 9.213, "b": 4.352, "c": 5.599, "beta": 109.16}, "sites": [["Pd", "2a", 0, 0, 0], ["Ag", "4i", 0.3305, 0, 0.1625], ["Ag", "4i", 0.3351, 0, 0.6733], ["Sn", "2c", 0, 0, 0.5]], "relaxed_in": "r²SCAN", "starting_structure": "a calculated one from the Alexandria database"}, "values": {"unscreened_plasma_energy_of_free_electrons_eV": 6.39, "least_unscreened_plasma_energy_over_polarisations_eV": 6.09, "polarisation_of_plasmon_and_onset": "none, as they are those of the mean ε", "lowest_plasmon_eV": null, "interband_onset_eV": null, "reflectance_percent": {"450 nm": 57, "550 nm": 58, "633 nm": 71, "650 nm": 73}, "permittivity_at_633_nm": {"ε1": -11, "ε2": 9.9}, "interband_ε2": {"0.5 eV": 70, "0.75 eV": 46, "1 eV": 37, "1.25 eV": 24, "1.5 eV": 15, "2 eV": 9.2, "3 eV": 8.2, "5 eV": 4.8}, "plasmonic_quality_−ε1/ε2_at_633_nm": 1.1, "colour_CIELAB": {"L*": 82, "a*": 7, "b*": 4, "C*": 8}, "sunlight_absorbed_by_an_opaque_piece_percent": 27, "daylight_through_a_10_nm_film_percent": 36, "width_of_hyperbolic_range_eV": 0.0, "absorption_of_a_small_sphere_in_water_um2_per_um3": {"400 to 700 nm": 23, "700 to 1350 nm": 3.2}, "mean_interband_ε2_from_800_to_2500_nm": 36}, "ground_state": {"method": "r²SCAN", "program": "dft", "energy_above_hull_meV_per_atom": 98, "magnetic_order": "none"}, "notes_on_the_results": {"notes": ["The free electrons' plasma energy is 6.39 eV (6.7 along c, 6.4 along b and 6.1 perpendicular to the bc plane). The mean ε₁ first rises through zero at 7.85 eV, but with an ε₂ of 2.5 that is too damped to count as a plasmon. With such a loss a zero counts only if its width is under a fifth of its energy, and this one's width is more than that energy. The mean ε has no plasmon up to 24 eV.", "The mean ε₂ of the transitions between bands is already over 1 at 0.3 eV, the lowest energy that is looked at, so no onset is given.", "At 633 nm, depending on the polarisation, the reflectance runs from 69 to 75%, a contrast of 6 points.", "The absorption of a small sphere of it in water has no strong, clear peak between 0.5 and 5 eV, but rises to 90 μm² per μm³ by 5 eV. The sphere's plasmon needs ε₁ near −3.5 and a small ε₂.", "From 7.66 eV to 8 eV, the highest that is looked at, ε₁ is negative for one polarisation and positive for another. But to count as hyperbolic it has to be larger in size than ε₂ in both, and no such range is 0.05 eV wide. Within that stretch it comes nearest at 7.86 eV, where ε is −0.10 + 2.6i along b and 0.09 + 2.5i at 41° from c."]}, "run_times": {"this_property": ["r²SCAN single point with independent-particle optics (6 atoms, 560 k-points, 280-point k-mesh for the optics, 93 bands, k·p interpolation between the k-points): 76 s on 4 vCPUs (AMD EPYC)."]}}